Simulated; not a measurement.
{"formula": "Sc5Si2Bi2", "space_group": "Cmce", "property": "optical response and colour of a metal", "method": {"name": "r²SCAN", "program": "dft", "known_error": "In our tests on 21 metals, its reflectance near 633 nm missed the measured one by 4 percentage points in the median, but by 19 to 28 in copper, TiN and AuAl₂, and in an earlier test by 38 in VN."}, "notes": ["The spectrum is that of independent particles, without local fields or spin–orbit coupling. The free electrons' damping isn't calculated, but taken as 0.1 eV. The transitions between bands are smeared by 0.1 eV, and their lifetimes, which would smooth peaks and dips, are left out.", "A reflectance is a flat surface's at normal incidence, and the colour is that of its mirror reflection in daylight. They and ε are means over polarisations. The film is free-standing and has that mean ε, and the sunlight is AM1.5G. The sphere is far smaller than the wavelength, and a value for a range is a mean over photon energy. The dip is the lowest clear local minimum from 390 to 750 nm, and its place is only rough.", "The lowest plasmon is taken as the first energy at which ε₁ rises through zero with an ε₂ under 2, or under 5 if that zero is sharp. The strongest peak of energy loss can lie far higher. Over 8 eV ε₁ often grazes zero, so the plasmon can be many eV wide, and another zero could have counted. Its energy hasn't been tested against measurement."], "values": {"unscreened_plasma_energy_of_free_electrons_eV": 1.75, "least_unscreened_plasma_energy_over_polarisations_eV": 1.0, "polarisation_of_plasmon_and_onset": "along b", "lowest_plasmon_eV": 15.59, "interband_onset_eV": null, "reflectance_percent": {"450 nm": 41, "550 nm": 43, "633 nm": 46, "650 nm": 47}, "permittivity_at_633_nm": {"ε1": 4.2, "ε2": 16}, "dip_in_reflectance": {"wavelength_nm": 410, "reflectance_percent": 41}, "interband_ε2": {"0.5 eV": 25, "0.75 eV": 24, "1 eV": 23, "1.25 eV": 20, "1.5 eV": 22, "2 eV": 16, "3 eV": 12, "5 eV": 11}, "colour_CIELAB": {"L*": 72, "a*": 2, "b*": 3, "C*": 3}, "sunlight_absorbed_by_an_opaque_piece_percent": 53, "daylight_through_a_10_nm_film_percent": 31, "width_of_hyperbolic_range_eV": 0.0, "absorption_of_a_small_sphere_in_water_um2_per_um3": {"400 to 700 nm": 14, "700 to 1350 nm": 5.1}, "mean_interband_ε2_from_800_to_2500_nm": 23}, "structure": {"cell": {"a": 14.485, "b": 7.436, "c": 7.45}, "sites": [["Sc", "4a", 0, 0, 0], ["Sc", "16g", 0.1197, 0.1632, 0.3354], ["Si", "8f", 0, 0.1334, 0.6315], ["Bi", "8d", 0.2071, 0, 0]], "relaxed_in": "r²SCAN", "starting_structure": "a calculated one from the Alexandria database"}, "ground_state": {"method": "r²SCAN", "program": "dft", "energy_above_hull_meV_per_atom": 0, "magnetic_order": "none"}, "notes_on_the_results": {"notes": ["The free electrons' plasma energy is 1.75 eV (1.0 along a, 2.1 along b and 1.9 along c). The plasmon is given for light polarised along b, where the crystal conducts best. That polarisation's ε₁ first rises through zero at 0.53 eV, but with an ε₂ of 22 that is too damped to count as a plasmon. The lowest zero that is sharp, or has little loss, is the plasmon at 15.59 eV.", "For light polarised along b, the ε₂ of the transitions between bands is already over 1 at 0.3 eV, the lowest energy that is looked at, so no onset is given. A clear window, in which it stays under 1 just above the plasmon, is looked for only where the plasmon lies under 5 eV.", "At 633 nm, depending on the polarisation, it reflects 49% along a, 45% along b and 44% along c, a contrast of 5 points.", "The absorption of a small sphere of it in water has no strong, clear peak between 0.5 and 5 eV, but rises to 47 μm² per μm³ by 5 eV. The sphere's plasmon needs ε₁ near −3.5 and a small ε₂.", "From 4.39 eV to 4.96 eV, ε₁ is negative for one polarisation and positive for another, and that is the widest of several such stretches. But to count as hyperbolic it has to be larger in size than ε₂ in both, and no such range is 0.05 eV wide. Within that stretch it comes nearest at 4.72 eV, where ε is 1.1 + 10i along a, −0.54 + 9.6i along b and −1.1 + 9.8i along c."]}, "run_times": {"this_property": ["r²SCAN single point with independent-particle optics (18 atoms, 144 k-points, 36-point k-mesh for the optics, 257 bands, k·p interpolation between the k-points): 57 s on 16 vCPUs (AMD EPYC)."]}}